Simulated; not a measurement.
{"formula": "CrSbSe3", "space_group": "Pnma", "property": "magnetic ground state among collinear orders", "method": {"name": "r²SCAN+rVV10", "program": "dft", "known_error": "On insulators without a U in our tests, it told rightly whether a magnet has a net moment or is an antiferromagnet in 124 of 135, missed measured ordered moments by 0.4 μB on average, and gave an order to 9 of 22 that really have none. Its competing phases and elements may have used one too. Put on one zero, their energies agreed within 0.13 meV per atom in nine of ten, but about one magnetic run in fifty ended in another state."}, "notes": ["The moments are spins alone, and a site's is that within a sphere whose radius is about 0.4 of its atom's shortest bond.", "A label such as Se1 counts that element's sites, in the structure's order.", "The values with spin–orbit coupling rest on a further run, with no atom moved and the spins started along c. All the others leave it out.", "Without a U, the gap in r²SCAN+rVV10 of a compound with moments on an open d shell can be several times too narrow."], "caution": "Some of these results are doubtful; see the notes after them.", "structure": {"cell": {"a": 9.248, "b": 3.802, "c": 13.365}, "sites": [["Cr", "4c", 0.1568, 0.25, 0.0442], ["Sb", "4c", 0.0295, 0.25, 0.6583], ["Se", "4c", 0.1729, 0.25, 0.4837], ["Se", "4c", 0.286, 0.25, 0.2128], ["Se", "4c", 0.4991, 0.25, 0.6076]], "relaxed_in": "r²SCAN+rVV10", "starting_structure": "a calculated one from the Materials Project"}, "values": {"magnetic_order": "ferromagnetic", "kind_of_order_is_decided_in_this_method": true, "net_moment_μB_per_formula_unit": 3.0, "magnetisation_T": 0.3, "site_moments_μB": {"Cr": 2.91, "Sb": 0.03, "Se1": -0.06, "Se2": -0.05, "Se3": -0.12}, "with_spin_orbit": {"sizes_of_spin_moments_μB": {"Cr": 2.91}, "net_spin_moment_μB_per_formula_unit": 3.0}, "without_it_on_the_same_k_points": {"sizes_of_spin_moments_μB": {"Cr": 2.91}, "net_spin_moment_μB_per_formula_unit": 3.0}, "list_of_orders": [{"order": "parallel spins", "energy_meV_per_magnetic_atom": 0}, {"order": "spins opposed in none of the Cr–Cr pairs at 3.66 Å, all at 6.73 Å and half at 7.16 Å", "energy_meV_per_magnetic_atom": 1.6}, {"order": "spins opposed in none of the Cr–Cr pairs at 3.66 Å, none at 6.73 Å and all at 7.16 Å", "energy_meV_per_magnetic_atom": 4.0}, {"order": "spins opposed in half of the Cr–Cr pairs at 3.66 Å, half at 6.73 Å and half at 7.16 Å", "energy_meV_per_magnetic_atom": 18.5}, {"order": "spins opposed in all of the Cr–Cr pairs at 3.66 Å, all at 6.73 Å and none at 7.16 Å", "energy_meV_per_magnetic_atom": 30}]}, "measured": ["The measured magnetic order is ferromagnetic, at 1.8 K, by magnetometry, on a single crystal (Kong et al., arXiv:1711.06342, 2017).", "The measured net moment is 3 μB per formula unit, at 1.8 K, by magnetometry, on a polycrystal (Kong et al., arXiv:1711.06342, 2017).", "A real order can be non-collinear, or repeat over a longer distance than any of the few arrangements that are calculated.", "A measured moment includes the orbital part, which a calculation without spin–orbit coupling leaves out.", "Measured: net moment 0.6 μB/atom (at 1.8 K, by magnetometry, on a polycrystal).", "Measured: saturation moment per atom 0.6 μB (polycrystal, saturation magnetisation by VSM at 1.8 K)."], "ground_state": {"method": "r²SCAN+rVV10", "program": "dft", "energy_above_hull_meV_per_atom": 0}, "notes_on_the_results": {"notes": ["By their coarse meshes of k-points, the list's energies can be several meV off.", "This is the lowest state found from 13 collinear starts. The list's distances and energies, per Cr, are from rougher runs with fewer k-points, on the structure relaxed from parallel spins. With the two compared states relaxed and with the full k-points, the best other state lies 1.7 meV per Cr higher. The list leaves out further states, from +24 up."]}}